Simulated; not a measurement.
{"formula": "MgCN2", "space_group": "R-3m", "property": "refractive index and optical absorption", "method": {"name": "r²SCAN by independent particles, moved to HSE06's gap, without excitons, local fields, phonons or spin–orbit coupling", "program": "dft", "known_error": "In our tests on 54 crystals with direct gaps over 1.2 eV, it missed the refractive index measured below the gap by 3% on average, while Abbe numbers were about a quarter too high, and absorption near the edge was often only half the measured."}, "notes": ["Local fields, which are strong in a molecule or a molecular ion, would lower the index most along its bonds, and can halve the birefringence.", "Coordinates of k are in the reciprocal axes of the conventional cell.", "The remaining notes are on the crystal's structure and ground state.", "The gap in r²SCAN is typically 20 to 30% too narrow, by our tests."], "caution": "The crystal's structure or ground state is in some doubt; see the notes after the results.", "structure": {"cell": {"a": 3.264, "c": 14.125}, "sites": [["Mg", "3a", 0, 0, 0], ["C", "3b", 0, 0, 0.5], ["N", "6c", 0, 0, 0.4134]], "relaxed_in": "r²SCAN", "starting_structure": "a calculated one from the Materials Project"}, "values": {"refractive_index_at_long_wavelengths": 1.87, "electronic_permittivity": 3.49, "refractive_index_at_589_nm": 1.9, "refractive_index_at_589_nm_by_polarisation": {"across c": 1.62, "along c": 2.36}, "birefringence_at_long_wavelengths": 0.689, "birefringence_at_589_nm": 0.74, "abbe_number": 38, "onset_of_direct_absorption_at_1_per_μm_eV": 6.28, "onset_above_band_gap_eV": 1.2, "onset_of_direct_absorption_at_10_per_μm_eV": 6.69, "direct_absorption_at_589_nm_per_μm": 0, "efficiency_of_an_ideal_solar_cell_0.5_μm_thick_by_direct_absorption_percent": 0.0}, "ground_state": {"method": "r²SCAN", "program": "dft", "energy_above_hull_meV_per_atom": 0, "magnetic_order": "none"}, "notes_on_the_results": {"notes": ["Every transition is moved up by 0.71 eV, which makes the least direct gap 5.91 eV, as in HSE06. The band gap in HSE06 is 5.08 eV, and without phonons nothing is absorbed between the two.", "The transition across r²SCAN's least direct gap, at the zone-boundary point k = (0, 0, 1.5), is forbidden or nearly so: its Kane energy 2|p|²/m is under 0.01 eV. The first transition at that point whose mean Kane energy is 1 eV or more lies 1.86 eV higher.", "Direct absorption that is under 1 per μm, but can still matter in a thick piece, begins at the least direct gap of 5.91 eV.", "Some polarisation reaches 1 per μm at 6.19 eV, and at 6.28 eV all of them do, a spread of 0.09 eV. By axis, it is first reached at 6.19 eV across c and 6.28 eV along c.", "Up to 13 eV, the mean ε₂, smoothed, has peaks of 9.6 at 7.7 eV and 4.3 at 12.2 eV.", "The onsets share the error of HSE06's gap. In our tests on crystals other than halides to which it gave 4 to 6 eV, HSE06 missed 14 measured band gaps by 0.4 eV on average, nearly always too narrow, and 28 edges of absorption by as much, either way.", "The remaining notes are on the crystal's structure and ground state.", "Learned potentials relaxed some other structures of this formula and put them higher, and DFT didn't calculate them, so one may still be lower."]}, "run_times": {"this_property": ["HSE06 single point with band energies (4 atoms, 108 k-points, bands at 3 k-points): 4 s on 16 vCPUs (AMD EPYC).", "r²SCAN single point with independent-particle optics, 2 runs (4 atoms, 392 k-points): 3 s (1 k-point for the optics, 8 empty bands) and 21 s (12 empty bands) on 4 vCPUs (Intel Xeon).", "Together these used 2.7 vCPU-minutes."]}}